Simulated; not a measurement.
{"formula": "ZnInGaO4", "space_group": "R3m", "property": "a dopant's or impurity's charge states, levels and formation energy", "of": {"defect": "Ag on Ga's site"}, "series": ["Guests on Ga's site in ZnInGaO4 (R3m)", "Ag on Ga's site in different crystals"], "results": {"r²SCAN": {"method": {"name": "r²SCAN supercell at one k-point, searched from several starting structures in PBEsol, corrected for its size, and set against HSE06's band edges, with the energies of the states that are stable or nearly so from a larger supercell of 175 atoms", "program": "VASP 6.6.1 for the supercells and the alignment of the band edges, and our DFT code for the host's permittivities, gap in HSE06 and competing phases, with our own scripts for the search, the relaxations and the size correction", "known_error": "As it's run here, against 33 measured levels of 4d and 5d metals on a site (21 in Si or Ge), this method was 0.18 eV off on average, or 14% of the gap (35% at worst), and mostly too high, where guessing mid-gap is 26% off. Any that it didn't find in the gap (5) count as at its edge. That passed our mark. The tests of the method as it's run here weren't blind: the calculation, and our rules for which values count, were refined after results on those cases had been seen, though nothing was fitted to them. Formation energies were checked only for 8 interstitial 3d metals in Si, and were 0.43 eV (16%) from measured ones on average, and mostly too low.", "formation_energies": "They are VASP's, all lowered by 0.02 eV, which is our DFT code's difference from it on single points at a charge of 0, each with its own elements. That is because VASP's PAW files here are lighter."}, "values": {"host_band_gap_in_HSE06_eV": 3.03, "stable_charges": [0, -1], "further_charges_may_be_stable": true, "transition_levels": [{"charges": "0/-1", "above_valence_band_eV": 2.0, "below_conduction_band_eV": 1.03}], "formation_energy_with_fermi_level_at_valence_band_top_eV": {"0": 1.98, "-1": 3.98, "-2": 7.21}, "formation_energy_with_fermi_level_in_mid_gap_eV": 1.98, "growth_for_these_energies": {"favours_the_defect": "most", "chemical_potentials_from_elements_at_0_K_eV": {"Ag": 0.0, "Ga": -3.76}, "in_equilibrium_with": ["the phases into which the crystal would decompose, in its place", "elemental Ag", "O₂ gas at 1000 K and 1 bar", "solid ZnO from the Materials Project", "solid ZnGa₂O₄ from the Materials Project"]}, "unpaired_electrons": {"0": 0, "-1": 1}, "capture_of_a_carrier": {"charge_before": -1, "captures": "hole", "zero_phonon_line_eV": 2.0, "relaxation_energy_eV": 0.72, "mean_phonon_energy_meV": null, "huang_rhys_factor": null, "classical_barrier_to_nonradiative_capture_eV": 0.57, "emission_peak_if_radiative_eV": 1.28, "emission_width_at_300_K_eV": null}}, "bader_charges": {"method": "Bader's partition of r²SCAN's density in our DFT code, on VASP's structures and spins, in units of e. They are usually much smaller than formal charges.", "by_the_cell's_charge": {"0": {"guest": 1.18, "atom_that_it_replaces": 1.99, "nearest_neighbours": [{"element": "O", "count": 5, "mean_charge": -1.2, "in_the_perfect_crystal": -1.33}]}, "−1": {"guest": 0.96, "atom_that_it_replaces": 1.99, "nearest_neighbours": [{"element": "O", "count": 5, "mean_charge": -1.27, "in_the_perfect_crystal": -1.33}]}}}, "second_code": {"method": "Our DFT code repeated the stable states in r²SCAN as single points on VASP's structures and spins, with its own PAW files and its own energies of the elements. It then searched each for a lower electronic state, with the spin free and the atoms held. The structures, the band edges, any change in a larger supercell and any hydrogen-like estimate are taken from the first calculation, so those aren't checked.", "levels_above_valence_band": {"(0/−1)": {"VASP_eV": 2.0, "dft_eV": 1.99, "difference_as_percent_of_the_gap": -0.5}}, "formation_energy_from_the_elements_in_mid_gap": {"VASP_eV": 5.76, "dft_eV": 5.74, "difference_as_percent": -0.4}, "search_by_charge": {"0": "It found no state more than 0.05 eV lower.", "−1": "It found no state more than 0.05 eV lower."}}, "g0w0": {"method": "Our DFT code ran G₀W₀ from r²SCAN, without spin–orbit coupling, on the host's own cell, with a k-mesh of 9×9×3, and on the defect's closed shells, with the supercell's 63 sites and one k-point. A closed shell's quasiparticle gives the level with the atoms held, and our own code corrects that for the cell's size, taking its charge as a point. VASP's energy of the relaxation that follows is added where an electron leaves, and subtracted where one arrives. A level that takes several electrons at once is the mean of its steps. These levels weren't converged in the cell's size or checked against measurements, and a d or f level can depend strongly on the functional from which G₀W₀ starts.", "host's_gap_eV": 3.63, "levels": {"(0/−1)": {"r²SCAN's_level_as_percent_of_HSE06's_gap": 66, "G₀W₀'s_level_above_its_valence_band_eV": 2.06, "as_percent_of_its_gap": 57, "steps": [{"from_charge": 0, "to_charge": -1, "G₀W₀'s_level_with_the_atoms_held_eV": 2.87, "r²SCAN's_relaxation_energy_eV": 0.76, "change_in_a_larger_supercell_eV": -0.05}]}}}}, "HSE06": {"method": {"name": "HSE06 supercell at one k-point, with the atoms relaxed from where r²SCAN left them after a search in PBEsol, and corrected for its size, with r²SCAN's changes of energy in a larger supercell of 175 atoms", "program": "Our DFT code, after the semilocal runs in VASP 6.6.1, with our own scripts for the search, the relaxations and the size correction", "known_error": "As it's run here, against 33 measured levels of 4d and 5d metals on a site (21 in Si or Ge), this method was 0.12 eV off on average, or 10% of the gap (32% at worst), and mostly too high, where guessing mid-gap is 26% off. Any that it didn't find in the gap (6) count as at its edge. That passed our mark. The tests of the method as it's run here weren't blind: the calculation, and our rules for which values count, were refined after results on those cases had been seen, though nothing was fitted to them."}, "values": {"host_band_gap_eV": 3.06, "stable_charges": [0, -1], "further_charges_may_be_stable": true, "transition_levels": [{"charges": "0/-1", "above_valence_band_eV": 1.76, "below_conduction_band_eV": 1.3}], "capture_of_a_carrier": {"charge_before": -1, "captures": "hole", "zero_phonon_line_eV": 1.76, "relaxation_energy_eV": 0.86, "mean_phonon_energy_meV": 62, "huang_rhys_factor": 13.9, "classical_barrier_to_nonradiative_capture_eV": 0.23, "emission_peak_if_radiative_eV": 0.9, "emission_width_at_300_K_eV": 0.6}}}, "DD-RSH-CAM": {"method": {"name": "DD-RSH-CAM supercell at one k-point, with the atoms relaxed from where r²SCAN left them after a search in PBEsol, and corrected for its size, with r²SCAN's changes of energy in a larger supercell of 175 atoms", "program": "Our DFT code, after the semilocal runs in VASP 6.6.1, with our own scripts for the search, the relaxations and the size correction", "known_error": "As it's run here, against 31 measured levels of 4d and 5d metals on a site (21 in Si or Ge), this method was 0.17 eV off on average, or 13% of the gap (32% at worst), and mostly too high, where guessing mid-gap is 25% off. Any that it didn't find in the gap (6) count as at its edge. That passed our mark. It gave no value for 2 more. The tests of the method as it's run here weren't blind: the calculation, and our rules for which values count, were refined after results on those cases had been seen, though nothing was fitted to them."}, "values": {"host_band_gap_eV": 4.49, "stable_charges": [0, -1, -2], "further_charges_may_be_stable": true, "transition_levels": [{"charges": "0/-1", "above_valence_band_eV": 2.44, "below_conduction_band_eV": 2.04}, {"charges": "-1/-2", "above_valence_band_eV": 4.1, "below_conduction_band_eV": 0.38}], "capture_of_a_carrier": {"charge_before": -1, "captures": "hole", "zero_phonon_line_eV": 2.44, "relaxation_energy_eV": 0.97, "mean_phonon_energy_meV": 63, "huang_rhys_factor": 15.4, "classical_barrier_to_nonradiative_capture_eV": 0.55, "emission_peak_if_radiative_eV": 1.47, "emission_width_at_300_K_eV": 0.64}}}}, "agreement": "The functionals r²SCAN, HSE06 and DD-RSH-CAM agree that this defect can turn negative (an acceptor level), but not on its charges: in r²SCAN and HSE06 it is stable at a charge of 0 and −1; in DD-RSH-CAM at 0, −1 and −2. A level counts here however deep it is, and needn't dope the crystal. Further charges may be stable in each. The one level that can be compared is (0/−1): r²SCAN, HSE06 and DD-RSH-CAM put it 66%, 58% and 54% of the way up their gaps, and differ by 12% of the gap. These results aren't independent: the hybrids start from r²SCAN's structures and spins, or from each other's, and try no other charge, and r²SCAN takes HSE06's band edges.", "formation_energy_from_the_elements_in_mid_gap": {"about": "The guest comes from its element at 0 K, and any atom that it replaces returns to its own, so no compound limits their chemical potentials. The Fermi level is in the middle of HSE06's gap, and each method has its own lowest charge there. The elements have r²SCAN's structures and magnetic orders in each method, but for weak moments and moves worth under 0.05 eV, and any change that r²SCAN found in a larger supercell is added in each. Unless it's noted otherwise, the r²SCAN and rev-vdW-DF2 values are VASP's, shifted by our DFT code's difference from it on single points in r²SCAN. The HSE06 value comes from the same code and supercells as its levels, with no dispersion forces. The rev-vdW-DF2 value comes from single points in VASP on r²SCAN's structures and spins, at each charge within 0.5 eV of the lowest in r²SCAN. HSE06's and rev-vdW-DF2's formation energies haven't been checked against measurements.", "r²SCAN": {"program": "VASP, shifted towards our DFT code", "charge": 0, "energy_eV": 5.74}, "HSE06": {"program": "our DFT code", "charge": 0, "energy_eV": 6.23, "by_charge_with_fermi_level_at_valence_band_top_eV": {"0": 6.23, "−1": 7.99}}, "rev-vdW-DF2": {"program": "VASP, shifted towards our DFT code", "charge": 0, "energy_eV": 5.47}, "agreement": {"on_the_sign": "they agree", "spread_eV": 0.76, "spread_as_percent_of_the_mean_size": 13}}, "explaining_quantities": {"about": "These are for the first supercell, and the charges that came out stable, except those whose energy is only an estimate. Each functional relaxes from the last one's structure, and stops once it's predicted to gain under 8 meV more (16 in r²SCAN, after its first step), so distances may be a few hundredths of an Å off its own minimum, or still the last one's. One k-point can split bonds that should be equal, by as much as 6% for a soft centre in a narrow gap, and so a splitting of that size doesn't show a real distortion. A guest's move off its site may be false too. Orbitals are Kohn–Sham ones at the supercell's one k-point, which misses the band edges, and count from that functional's own valence-band top with no correction for the cell's charge, so they aren't transition levels. The nearest atoms needn't all be bonded.", "host_band_edges_on_r²SCAN's_structure_with_the_mean_potentials_aligned": {"r²SCAN": {"valence_band_top_eV": 0.0, "conduction_band_bottom_eV": 1.76}, "HSE06": {"valence_band_top_eV": -0.96, "conduction_band_bottom_eV": 2.07}}, "host_static_permittivity_in_r²SCAN_principal_values": [9.4, 9.4, 13.0], "r²SCAN": {"moments_and_shares": "within VASP's atomic spheres", "nearest_atoms_of_the_replaced_atom_Å": {"O": [1.91, 1.91, 1.91, 1.95, 1.97]}, "by_charge": {"0": {"nearest_atoms_Å": {"O": [1.98, 1.99, 2.12, 2.12, 2.13]}, "guest_off_its_site_Å": 0.02, "largest_move_of_a_host_atom_Å": 0.23, "the_cell's_moment_μB": 0, "highest_filled_orbital": {"eV": -0.06, "percent_on_the_guest": 2}, "lowest_empty_orbital": {"eV": 0.96, "percent_on_the_guest": 41}}, "-1": {"nearest_atoms_Å": {"O": [2.09, 2.13, 2.17, 2.17, 2.19]}, "guest_off_its_site_Å": 0.04, "largest_move_of_a_host_atom_Å": 0.28, "the_cell's_moment_μB": 1, "moment_on_the_guest_μB": 0.45, "highest_filled_orbital": {"eV": 0.84, "percent_on_the_guest": 41}, "lowest_empty_orbital": {"eV": 1.81, "percent_on_the_guest": 51}}}}, "HSE06": {"moments_and_shares": "Hirshfeld's and Voronoi's, in our DFT code", "nearest_atoms_of_the_replaced_atom_Å": {"O": [1.91, 1.91, 1.91, 1.95, 1.97]}, "by_charge": {"0": {"nearest_atoms_Å": {"O": [1.95, 1.96, 2.1, 2.1, 2.12]}, "guest_off_its_site_Å": 0.02, "largest_move_of_a_host_atom_Å": 0.2, "the_cell's_moment_μB": 0, "highest_filled_orbital": {"eV": -0.05, "percent_on_the_guest": 2}, "lowest_empty_orbital": {"eV": 2.37, "percent_on_the_guest": 40}}, "-1": {"nearest_atoms_Å": {"O": [2.08, 2.1, 2.16, 2.17, 2.18]}, "guest_off_its_site_Å": 0.04, "largest_move_of_a_host_atom_Å": 0.27, "the_cell's_moment_μB": 1, "moment_on_the_guest_μB": 0.5, "highest_filled_orbital": {"eV": 0.96, "percent_on_the_guest": 32}, "lowest_empty_orbital": {"eV": 3.33, "percent_on_the_guest": 49}}}}, "DD-RSH-CAM": {"moments_and_shares": "Hirshfeld's and Voronoi's, in our DFT code", "nearest_atoms_of_the_replaced_atom_Å": {"O": [1.91, 1.91, 1.91, 1.95, 1.96]}, "by_charge": {"0": {"nearest_atoms_Å": {"O": [1.94, 1.94, 2.1, 2.1, 2.12]}, "guest_off_its_site_Å": 0.02, "largest_move_of_a_host_atom_Å": 0.21, "the_cell's_moment_μB": 0, "highest_filled_orbital": {"eV": 0.01, "percent_on_the_guest": 2}, "lowest_empty_orbital": {"eV": 3.95, "percent_on_the_guest": 41}}, "-1": {"nearest_atoms_Å": {"O": [2.08, 2.09, 2.17, 2.17, 2.18]}, "guest_off_its_site_Å": 0.04, "largest_move_of_a_host_atom_Å": 0.27, "the_cell's_moment_μB": 1, "moment_on_the_guest_μB": 0.55, "highest_filled_orbital": {"eV": 0.88, "percent_on_the_guest": 26}, "lowest_empty_orbital": {"eV": 5.2, "percent_on_the_guest": 53}}, "-2": {"nearest_atoms_Å": {"O": [2.23, 2.23, 2.24, 2.27, 2.42]}, "guest_off_its_site_Å": 0.09, "largest_move_of_a_host_atom_Å": 0.54, "the_cell's_moment_μB": 0, "highest_filled_orbital": {"eV": 1.91, "percent_on_the_guest": 44}, "lowest_empty_orbital": {"eV": 5.73, "percent_on_the_guest": 2}}}}}, "structure": {"host": {"relaxed_in": "r²SCAN", "relaxed_by": "our DFT code", "cell": {"a": 3.311, "c": 25.765}, "sites": [["Zn", "3a", 0, 0, 0], ["In", "3a", 0, 0, 0.2157], ["Ga", "3a", 0, 0, 0.4317], ["O", "3a", 0, 0, 0.0977], ["O", "3a", 0, 0, 0.3553], ["O", "3a", 0, 0, 0.5074], ["O", "3a", 0, 0, 0.9235]], "starting_structure": "a calculated one from the Materials Project"}, "defect_in_r²SCAN": {"supercell_vectors_Å": [[-4.966, -8.601, 0.0], [4.966, -8.601, 0.0], [-1.655, -4.779, 8.588]], "the_16_nearest_atoms_from_the_guest_by_charge_Å": {"0": [["O", -0.01, 0.0, 1.98], ["O", -0.01, 0.0, -1.99], ["O", 1.82, 1.08, -0.06], ["O", -0.02, -2.12, -0.06], ["O", -1.84, 1.06, -0.11], ["Zn", 1.69, 1.0, -2.49], ["Zn", -0.02, -1.97, -2.49], ["Zn", -1.72, 0.99, -2.48], ["Ga", 3.33, 0.0, 0.01], ["Ga", 1.67, -2.89, 0.01], ["Ga", 1.65, 2.92, 0.01], ["Ga", -1.7, -2.89, 0.01], ["Ga", -1.68, 2.91, 0.0], ["Ga", -3.36, 0.0, 0.0], ["In", -1.69, 0.98, 3.02], ["In", 1.67, 0.98, 3.04]], "-1": [["O", -0.01, 0.0, 2.09], ["O", -0.01, 0.01, -2.13], ["O", -0.02, -2.17, -0.05], ["O", 1.87, 1.1, -0.04], ["O", -1.89, 1.09, -0.07], ["Zn", 1.67, 0.99, -2.45], ["Zn", -0.02, -1.95, -2.45], ["Zn", -1.71, 0.99, -2.43], ["Ga", 1.66, -2.89, 0.03], ["Ga", 3.33, 0.0, 0.03], ["Ga", -1.7, -2.89, 0.04], ["Ga", 1.66, 2.92, 0.04], ["Ga", -1.68, 2.91, 0.03], ["Ga", -3.36, 0.0, 0.03], ["In", -1.68, 0.97, 3.03], ["In", 1.65, 0.97, 3.06]]}}}, "notes": {"on all the methods": ["Charges from 0 to −4 were calculated, in a supercell of 63 atoms whose images lie 9.9 Å apart. There, at one mean-value k-point, away from Γ, VASP relaxed 42 defect structures with PBEsol, and then, with r²SCAN, the best at each charge that the defect held. A relaxation stops, often at its first step in the second functional, once it is predicted to gain under 4 meV more in the first or 8 meV in the second (16 after its first step), and that gain is counted. One that runs out of steps may have up to 50 meV left. The size correction (after Kumagai and Oba) uses a static permittivity of 9.4 to 13.0 by axis. Of the structures in PBEsol, 20 began from random distortions, at charges of 0, −1 and −2, and one of these came to no usable end. Where PBEsol left other forms near the best there, the lowest few were relaxed in r²SCAN too. Last, two in PBEsol began from the best structure of a nearby charge. That stage found no clearly lower state that is counted.", "Only the nearest neighbours are listed, so longer bonds may be left out.", "Every value leaves out spin–orbit coupling, which in r²SCAN narrows the host's gap by 0.02 eV (1%).", "The host was relaxed with its symmetry kept. On a coarser k-mesh that both codes took, VASP's gap with the supercell's PAW files differs from our DFT code's in HSE06 by −0.051 eV (−1.7%), and in DD-RSH-CAM by −0.065 eV (−1.5%). The conduction-band bottom is set by our DFT code's gap, so depths below it from VASP's cells would change by as much against VASP's own.", "DD-RSH-CAM's share of exact exchange comes from the electronic permittivity in r²SCAN, and wasn't made self-consistent. Fitted to the screening in the random-phase approximation on r²SCAN's bands, its inverse range is 1.45 Å⁻¹.", "The search can still miss a lower structure. In 91 settled defects of a random sample, twelve further random starting structures at each charge that they held lowered the least energy at some Fermi level by over 0.1 eV in 11, in r²SCAN's first supercell. The median of those falls was 0.4 eV (17% of the gap), and the largest 1.9 eV. Counting unstable charges too, 27 of 424 states fell by over 0.1 eV. This record's values include no such further random structures.", "To scale any error here, 0.1 eV is 3.3% of this crystal's gap in HSE06. The tests and other runs of ours that the methods' notes cite mostly used earlier builds of the programs."], "on r²SCAN": ["Aligned by the mean electrostatic potential, HSE06's valence-band top lies 0.96 eV below r²SCAN's, and its conduction-band bottom 0.32 eV above r²SCAN's, whose gap is 1.76 eV with the supercell's settings. Unless it is said below, a deep level stays put while those edges move, so its depth changes by that edge's shift.", "With r²SCAN, VASP also relaxed the states that are stable or nearly so in a larger supercell, of 175 atoms whose images lie 12.8 Å apart, and corrected them likewise. That changed their energies by −0.02 eV at 0, −0.06 eV at −1 and −0.11 eV at −2. The results include those changes, while the structures and the relaxation that follows a capture are the first cell's. Any other charge takes the change of the nearest one that was repeated. Counting from the valence-band top, the first cell alone gave (0/−1) at 2.05 eV.", "At a charge of −1, with one unpaired electron and 47% of the atoms' spin on one Ag, it has 5 O at 2.09 to 2.19 Å, where Ga had 5 O at 1.91 to 1.97 Å. At a charge of 0, it has 5 O at 1.98 to 2.13 Å, where Ga had 5 O at 1.91 to 1.97 Å.", "At a charge of −2 it or the atoms near it can rearrange, but the best such structure that was found misses being stable by 0.20 eV where it comes nearest: it has 5 O at 2.20 to 2.47 Å, where Ga had 5 O at 1.91 to 1.97 Å.", "These energies put the crystal 22 meV per atom above its competing phases of other formulas, which is within the functional's error, so it is taken as level with them, which narrows the chemical potentials' range or fixes them.", "At a charge of −1 the defect can capture a hole from the valence-band top, which frees 2.00 eV. The atoms then move, by 1.2 amu^½ Å in mass-weighted distance, and give 0.72 eV to phonons, so the emission peaks at 1.28 eV. Of that relaxation, 0.30 eV is the correction for the cell's size, mostly for the ions' polarisation beyond it. The motion and its forces are only those within the cell. The two states' parabolas cross 0.57 eV up, which is the classical barrier to capture without light. Any error in HSE06's gap passes into these energies. With the atoms held, the captured hole's level lies near its band as the supercell's own run has that, which needn't be at the edge from which these energies count. So it may be mixed with that band's states, which would weaken the forces, and the phonons' energy, the Huang–Rhys factor and any emission's width aren't settled. This isn't the light of a transition within Ag's own d or f shells, which wasn't calculated. The hole is taken from its band's edge, though by this method it first traps itself in this crystal, by perhaps 0.25 eV, which would lower the zero-phonon line by as much. In our tests of an earlier version of this method in GaN, emission peaks were 0.15 to 0.9 eV too low, or 4 to 26% of its gap.", "Where Ag has a partly filled d or f shell, its levels are less sure, since r²SCAN misplaces such a shell. No run was made at a positive charge, since the search stops where PBEsol shows no level of the defect's own for more holes, so such a state isn't ruled out.", "O₂ is taken as no richer than at 1000 K and 1 bar, and all else is at 0 K.", "HSE06 often makes so wide a gap too narrow, by a few tenths of an eV or, in the widest, by over 2 eV, so levels may lie further from one edge or both than is given, and one just inside the true gap may be missed. The edges' error also passes into the formation energies of charged states, and of those with a shallow or localised carrier.", "The chemical potentials rest on energies at 0 K in r²SCAN, by our DFT code, of the elements, the host and any competing phases, each relaxed within its symmetry and searched for lower magnetic states in small cells. Those phases were picked from lists of known and predicted crystals by earlier calculations and learned potentials' estimates, so one may have been missed. Unmeasured cells that seem to be only the host with a little of the guest weren't counted."], "on HSE06": ["Our DFT code then relaxed the perfect cell and three of the defect's structures in HSE06, on the same lattice. The perfect cell's atoms moved by up to 0.01 Å, which gained 0.02 eV, and the defect's structures were given the same moves beforehand. The valence-band top and the gap of 3.06 eV are HSE06's by our DFT code for the crystal's own cell, whose atoms were relaxed likewise, but on a k-mesh and with its symmetry kept. That widened the gap by 0.03 eV.", "At each structure's end our DFT code searched for a lower electronic state, with the net spin free. The atoms were held in that search, so it can miss a state that is lower only once they have moved. For the states that count it found none more than 0.03 eV lower.", "With r²SCAN, VASP also relaxed the states that are stable or nearly so in a larger supercell, of 175 atoms whose images lie 12.8 Å apart, and corrected them likewise. That changed their energies by −0.02 eV at 0, −0.06 eV at −1 and −0.11 eV at −2. HSE06 wasn't run in that cell, and its energies at those charges are given the same changes. Any other charge takes the change of the nearest one that was repeated.", "As the Fermi level rises through the gap, the defect's charge goes from 0 to −1. (0/−1) lies 1.76 eV above the valence-band top and 1.30 eV below the conduction-band bottom. No positive state was found to be stable in the gap.", "Counting from the valence-band top, the study from r²SCAN's energies, in HSE06's gap of 3.03 eV on r²SCAN's structure, has (0/−1) at 2.00 eV.", "At a charge of −1, with one unpaired electron and 50% of the atoms' spin on one Ag, it has 5 O at 2.08 to 2.18 Å, where Ga had 5 O at 1.91 to 1.97 Å. At a charge of 0, it has 5 O at 1.95 to 2.12 Å, where Ga had 5 O at 1.91 to 1.97 Å.", "At a charge of −2 it can rearrange, but the best such structure that was found misses being stable by 0.06 eV where it comes nearest: it has 5 O at 2.20 to 2.47 Å, where Ga had 5 O at 1.91 to 1.97 Å.", "The defect's own relaxation in HSE06 gained 0.04 eV at 0, 0.02 eV at −1 and 0.04 eV at −2.", "At a charge of −1 the defect can capture a hole from the valence-band top, which frees 1.76 eV. The atoms then move, by 1.2 amu^½ Å in mass-weighted distance, and give 0.86 eV to phonons, so the emission peaks at 0.90 eV. Of that relaxation, 0.32 eV is the correction for the cell's size, mostly for the ions' polarisation beyond it. The motion and its forces are only those within the cell. By the forces that set off that motion, the phonons' mean energy is 62 meV, and so the Huang–Rhys factor is 14. That makes the band 0.54 eV wide at half its height in the cold, and 0.60 eV at 300 K. The two states' parabolas cross 0.23 eV up, which is the classical barrier to capture without light. Any error in HSE06's gap passes into these energies. Stiff modes rule the phonons' mean energy, so the Huang–Rhys factor is a lower bound. This isn't the light of a transition within Ag's own d or f shells, which wasn't calculated. This hybrid's light, as it's calculated here, wasn't checked against measurement.", "Where Ag has a partly filled d or f shell, its levels are less sure, since its starting structures and spins come from semilocal functionals, and a hybrid too can misplace such a shell. No run was made at a positive charge, since the search stops where PBEsol shows no level of the defect's own for more holes, so such a state isn't ruled out.", "HSE06 often makes so wide a gap too narrow, by a few tenths of an eV or, in the widest, by over 2 eV, so levels may lie further from one edge or both than is given, and one just inside the true gap may be missed."], "on DD-RSH-CAM": ["Our DFT code then relaxed the perfect cell and three of the defect's structures in DD-RSH-CAM, on the same lattice. The perfect cell's atoms moved by up to 0.02 Å, which gained 0.06 eV, and the defect's structures were given the same moves beforehand. The valence-band top and the gap of 4.49 eV are DD-RSH-CAM's by our DFT code for the crystal's own cell, whose atoms were relaxed likewise, but on a k-mesh and with its symmetry kept. That widened the gap by 0.06 eV. DD-RSH-CAM's share of exact exchange falls from 100% at short range to 24% at long range, which is the inverse of the crystal's electronic permittivity, and is half way between at 0.3 Å.", "At each structure's end our DFT code searched for a lower electronic state, with the net spin free. The atoms were held in that search, so it can miss a state that is lower only once they have moved. For the states that count it found none more than 0.03 eV lower.", "With r²SCAN, VASP also relaxed the states that are stable or nearly so in a larger supercell, of 175 atoms whose images lie 12.8 Å apart, and corrected them likewise. That changed their energies by −0.02 eV at 0, −0.06 eV at −1 and −0.11 eV at −2. DD-RSH-CAM wasn't run in that cell, and its energies at those charges are given the same changes. Any other charge takes the change of the nearest one that was repeated.", "As the Fermi level rises through the gap, the defect's charge goes from 0 to −1, then −2. (0/−1) lies 2.44 eV above the valence-band top and 2.04 eV below the conduction-band bottom. (−1/−2) lies 4.10 eV above the valence-band top and 0.38 eV below the conduction-band bottom. No positive state was found to be stable in the gap.", "Counting from the valence-band top, the study from r²SCAN's energies, in HSE06's gap of 3.0 eV, has (0/−1) at 2.00 eV. That puts (0/−1) 1.02 eV below HSE06's conduction-band bottom.", "At a charge of −2, it has 5 O at 2.23 to 2.42 Å, where Ga had 5 O at 1.91 to 1.96 Å. At a charge of −1, with one unpaired electron and 54% of the atoms' spin on one Ag, it has 5 O at 2.08 to 2.18 Å, where Ga had 5 O at 1.91 to 1.96 Å. At a charge of 0, it has 5 O at 1.94 to 2.12 Å, where Ga had 5 O at 1.91 to 1.96 Å.", "The defect's own relaxation in DD-RSH-CAM gained 0.05 eV at 0, 0.02 eV at −1 and 0.10 eV at −2.", "At a charge of −1 the defect can capture a hole from the valence-band top, which frees 2.44 eV. The atoms then move, by 1.4 amu^½ Å in mass-weighted distance, and give 0.97 eV to phonons, so the emission peaks at 1.47 eV. Of that relaxation, 0.33 eV is the correction for the cell's size, mostly for the ions' polarisation beyond it. The motion and its forces are only those within the cell. By the forces that set off that motion, the phonons' mean energy is 63 meV, and so the Huang–Rhys factor is 15. That makes the band 0.58 eV wide at half its height in the cold, and 0.64 eV at 300 K. The two states' parabolas cross 0.55 eV up, which is the classical barrier to capture without light. Any error in DD-RSH-CAM's gap passes into these energies. Stiff modes rule the phonons' mean energy, so the Huang–Rhys factor is a lower bound. This isn't the light of a transition within Ag's own d or f shells, which wasn't calculated. This hybrid's light, as it's calculated here, wasn't checked against measurement.", "Where Ag has a partly filled d or f shell, its levels are less sure, since its starting structures and spins come from semilocal functionals, and a hybrid too can misplace such a shell. No run was made at a positive charge, since the search stops where PBEsol shows no level of the defect's own for more holes, so such a state isn't ruled out.", "In our tests on oxides of Zn, Cd or main-group metals, DD-RSH-CAM's gap was usually wider than the measured one, in nine of them by 0.7 eV on average. So this gap may be too wide, and levels may lie nearer one edge or both than is given."]}, "run_times": ["HSE06 single point, with a search for lower states, in our DFT code (63 atoms): 171 s on 8 vCPUs (AMD EPYC).", "HSE06 relaxation, with a search for lower states, in our DFT code (63 atoms): 124 s on 8 vCPUs (AMD EPYC).", "HSE06 band edges of the host in our DFT code (7 atoms): 11 s on 16 vCPUs (AMD EPYC).", "HSE06 relaxation of the host's own cell in our DFT code (7 atoms): 36 s on 8 vCPUs (AMD EPYC).", "HSE06 band edges of the host in our DFT code (7 atoms): 19 s on 8 vCPUs (AMD EPYC).", "HSE06 relaxation, with a search for lower states, in our DFT code, 3 runs (63 atoms): 17 to 29 s each on one H200.", "DD-RSH-CAM single point, with a search for lower states, in our DFT code (63 atoms): 296 s on 8 vCPUs (AMD EPYC).", "DD-RSH-CAM relaxation, with a search for lower states, in our DFT code (63 atoms): 214 s on 8 vCPUs (AMD EPYC).", "DD-RSH-CAM band edges of the host in our DFT code (7 atoms): 19 s on 16 vCPUs (AMD EPYC).", "DD-RSH-CAM relaxation of the host's own cell in our DFT code (7 atoms): 60 s on 8 vCPUs (AMD EPYC).", "DD-RSH-CAM band edges of the host in our DFT code (7 atoms): 63 s on 8 vCPUs (Intel Xeon).", "DD-RSH-CAM relaxation, with a search for lower states, in our DFT code, 3 runs (63 atoms): 28 to 39 s each on one H200.", "HSE06 single point, with a search for lower states, in our DFT code (63 atoms): 14 s on one H200.", "DD-RSH-CAM single point, with a search for lower states, in our DFT code (63 atoms): 13 s on one H200.", "HSE06 single point of a reference in our DFT code, 2 runs (1 to 4 atoms): 16 to 37 s each on 8 vCPUs (AMD EPYC).", "r²SCAN single point, with a search for lower states, in our DFT code, 3 runs (63 atoms): 30 to 59 s each on 8 vCPUs (AMD EPYC, Intel Xeon).", "r²SCAN single point of a reference in our DFT code, 2 runs (1 to 4 atoms): 4 s each on 8 vCPUs (AMD EPYC).", "G₀W₀ of the host in our DFT code (7 atoms): 39 s on 16 vCPUs (AMD EPYC).", "G₀W₀ of a doped supercell in our DFT code (63 atoms): 29 s on 16 vCPUs (AMD EPYC)."]}